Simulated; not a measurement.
{"formula": "ScHfCo2Al4", "space_group": "Amm2", "property": "Bader charges", "method": {"name": "r²SCAN, with Bader's analysis of the density", "program": "our DFT code", "known_error": "In our tests on over 100 crystals, our DFT code's and VASP's mean charges of an element differed by 0.01 e in the median, and by about 0.3 e at most, in perchlorates, where our DFT code's match a calculation with all the electrons."}, "notes": ["Sites are numbered by element in the order of the structure's list, and are given only where an element's atoms differ by 0.05 e or more.", "A Bader charge is not an oxidation state: in a salt it's usually smaller, and in an alloy it also counts how the atoms share the space.", "Our own script averages the atoms' charges, and gives any maximum of the density on a bond between two like atoms of a non-metal or metalloid to those atoms.", "Electrons between the atoms, as in an electride, count as an atom's unless the density has a maximum there.", "The values leave out spin–orbit coupling.", "The remaining notes are on the crystal's structure and ground state.", "r²SCAN puts the magnetic metals Cr, Fe and Co too low in energy beside many of their compounds, so one that has been made can seem unstable, most of all where that element is among its competing phases."], "values": {"mean_charges_e": {"Sc": 1.53, "Hf": 1.41, "Co": -3.51, "Al": 1.02}, "charges_of_unlike_sites_e": {"Co1": -3.43, "Co2": -3.6, "Al1": 0.97, "Al2": 1.07}, "mean_basin_volumes_Å3": {"Sc": 11.2, "Hf": 15.5, "Co": 26.4, "Al": 11.0}}, "structure": {"cell": {"a": 6.703, "b": 3.953, "c": 9.336}, "sites": [["Sc", "2a", 0, 0, 0], ["Hf", "2b", 0.5, 0, 0.1324], ["Co", "2a", 0, 0, 0.276], ["Co", "2b", 0.5, 0, 0.8557], ["Al", "4c", 0.198, 0, 0.7156], ["Al", "4c", 0.3027, 0, 0.4176]], "relaxed_in": "r²SCAN", "starting_structure": "a calculated one from the Open Quantum Materials Database"}, "ground_state": {"method": "r²SCAN", "program": "our DFT code", "energy_above_hull_meV_per_atom": 33, "magnetic_order": "none"}, "run_times": {"this_property": ["Our DFT code, r²SCAN single point with Bader charges (8 atoms, 800 k-points): 69 s on 4 vCPUs (AMD EPYC)."]}}